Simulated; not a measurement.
{"formula": "CoB", "space_group": "Pnma", "property": "dilute substitutional solute", "of": {"solute": "Rh"}, "method": {"name": "r²SCAN supercell, relaxed in a fixed cell and corrected for its strain", "program": "dft", "known_error": "In pure non-magnetic metals, plain r²SCAN missed 22 measured heats of solution by 0.13 eV on average and up to 0.5, 32 changes of volume by 0.6 Å³ and up to 3.8, with transition metals' the worst, and 18 bindings with a vacancy by 0.07 eV and up to 0.2, and all three heats at saturation were 0.3 to 0.7 eV too high; no compound was checked."}, "notes": ["One atom of Rh took the place of one of Co or B in a supercell of 96 atoms that repeats every 9.3 Å, and the atoms were relaxed in the fixed cell. Each of two unlike sites was calculated."], "caution": "Some of these results are doubtful; see the notes after them.", "structure": {"cell": {"a": 5.114, "b": 3.044, "c": 3.881}, "sites": [["Co", "4c", 0.1771, 0.25, 0.1275], ["B", "4c", 0.0323, 0.25, 0.6251]], "relaxed_in": "r²SCAN", "starting_structure": "a measured one from the Crystallography Open Database"}, "values": {"replaces": "Co", "heat_of_solution_from_its_element_eV": -0.25, "chemical_potential_of_the_replaced_atom_for_that_heat_from_its_element_eV": -0.57, "heat_of_solution_at_saturation_eV": 0.62, "change_of_volume_Å3_per_solute_atom": 4.8}, "ground_state": {"method": "r²SCAN", "program": "dft", "energy_above_hull_meV_per_atom": 0, "magnetic_order": "none"}, "notes_on_the_results": {"notes": ["Its heat of solution on Co is −0.25 eV, counted from fcc Rh (space group Fm-3m), so dissolving it gives off heat. That is for the growth of the host that favours the solute most, with a chemical potential, counted from the element at 0 K, of −0.57 eV for Co, in equilibrium with elemental B. The heat would be 5.06 eV on B, in the growth that favours each. So those differences needn't be site preferences. The Rh prefers the site of Co to that of B by 5.88 eV where the host is grown poorest in Co, and the site of Co to that of B by 4.74 eV where it is poorest in B. At saturation the heat on Co is 0.62 eV, with chemical potentials, counted from the elements at 0 K, of −0.30 eV for Rh and 0.00 eV for Co, in equilibrium with solid RhB from the Materials Project. The higher the heat at saturation, the less dissolves.", "With the Rh on Co, relaxing moves the nearest atoms: 7 B by 0.07 Å outwards. The Rh stays on the site, and as nearest neighbours has 7 B at 2.14 to 2.19 Å. By the cell's stress and the host's bulk modulus, each atom of Rh would swell the crystal by 4.8 Å³, or 63% of a mean atom's volume. For the fixed cell's strain, 0.02 eV has been taken off its energy there. For a large misfit, larger cells changed the heats by up to 0.2 eV in our three tests, and may change them by more. The Rh has next to no moment.", "On B the Rh would change the volume by +15.1 Å³, has a moment of 0.27 μB, and has 2 B at 2.00 Å and 7 Co at 2.25 to 2.37 Å.", "No site between the atoms was calculated. Each cell was relaxed again after the Rh had been pushed 0.3 Å off its place, so that no symmetry could hold it. That gained no more than 0.02 eV. A lower form may still have been missed. Zero-point motion and the entropy of vibrations are left out.", "Only the neutral solute was calculated. The host's bands only touch or overlap slightly, so the real crystal may have a gap, and a charged solute may then cost less.", "The remaining notes are on the crystal's structure and ground state.", "The ground state's bands, in r²SCAN, touch or overlap only slightly, and that functional can close a real gap."]}, "run_times": {"this_property": ["Choice of a supercell: 2 s on 16 vCPUs (AMD EPYC).", "r²SCAN single point (8 atoms, 2,304 k-points): 17 s on 4 vCPUs (AMD EPYC).", "r²SCAN single point, 2 runs (8 atoms, 2,304 k-points): 17 to 21 s each on 4 vCPUs (AMD EPYC).", "r²SCAN single point, 4 runs (96 atoms): from 2.2 min (3×3×3 k-mesh, spin-polarised) to 12 min (192 k-points, spin-polarised) on 16 vCPUs (AMD EPYC), summing to 23 min.", "r²SCAN relaxation in a fixed cell, 7 runs (96 atoms, 3×3×3 k-mesh): from 62 s (4 steps) to 7.2 min (spin-polarised, 7 steps) on 16 vCPUs (AMD EPYC), summing to 18 min.", "Together these used 11 vCPU-hours.", "Its runs, timed or not, include those on the perfect crystal, but not any shared ones behind its elements' energies and its competing phases."]}}